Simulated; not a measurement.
{"formula": "Y2Zn5Ga3", "space_group": "Ibam", "property": "plasma frequency and Fermi velocity", "method": {"name": "r²SCAN", "program": "The DFT code and BoltzTraP2 26.3.1", "known_error": "In our tests on 28 metals, its plasma frequencies missed the measured ones by 13% in the median and were mostly too high, most of all in the magnets Fe and FeSn, at 1.7 and 2.6 times the measured."}, "notes": ["BoltzTraP2 interpolated the bands from 5067 irreducible k-points. The sums over the Fermi surface are at 300 K, without spin–orbit coupling. The plasma frequency is Drude's, unscreened. All electrons are taken to have one mean free path λ, which isn't calculated. Correlations that make electrons heavier are left out."], "structure": {"cell": {"a": 10.583, "b": 11.599, "c": 5.807}, "sites": [["Y", "8j", 0.2476, 0.3756, 0], ["Zn", "4a", 0, 0, 0.25], ["Zn", "8g", 0, 0.2464, 0.25], ["Zn", "8j", 0.1337, 0.6278, 0], ["Ga", "4b", 0.5, 0, 0.25], ["Ga", "8j", 0.1404, 0.1252, 0]], "relaxed_in": "r²SCAN", "starting_structure": "a calculated one from the Alexandria database"}, "values": {"plasma_frequency_eV": 4.97, "rms_fermi_velocity_1e5_m_per_s": 7.75, "resistivity_times_mean_free_path_1e-16_ohm_m2": 16.6, "lowest_plasma_frequency_eV": 4.7, "highest_plasma_frequency_eV": 5.33, "resistivity_times_mean_free_path_along_best_axis_1e-16_ohm_m2": 13.9, "resistivity_times_mean_free_path_along_worst_axis_1e-16_ohm_m2": 18.8}, "ground_state": {"method": "r²SCAN", "program": "dft", "energy_above_hull_meV_per_atom": 6, "magnetic_order": "none"}, "notes_on_the_results": {"notes": ["The plasma frequency is 5.33 eV along a, 4.86 along b and 4.70 along c, with a root mean square of 4.97. On their own k-mesh, these sums have 0.28 states per eV and atom at the Fermi level.", "The resistivity times λ is 13.9 × 10⁻¹⁶ Ω m² along a, 17.9 along b and 18.8 along c, with a harmonic mean of 16.6."]}, "run_times": {"this_property": ["r²SCAN single point with band energies, 14 runs (20 atoms, 144 k-points): from 11 s (bands at 51 k-points) to 2.7 min (bands at 1,689 k-points) on 16 vCPUs (AMD EPYC), summing to 17 min.", "BoltzTraP2, band interpolation and Boltzmann transport, 5 runs (20 atoms): from 4 s (8 bands, 51 irreducible k-points) to 24 s (8 bands, 1,840 irreducible k-points) on 4 vCPUs (AMD EPYC), summing to 49 s.", "BoltzTraP2, band interpolation and Boltzmann transport (20 atoms, 8 bands, 5,067 irreducible k-points): 80 s on 32 vCPUs (AMD EPYC).", "Together these used 5.3 vCPU-hours."]}}